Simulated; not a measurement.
{"formula": "Fe3Co5", "space_group": "Amm2", "property": "electric field gradients and quadrupole couplings", "method": {"name": "r²SCAN", "program": "dft", "known_error": "In our tests on 74 crystals, none a known magnet or with a U, 83 quadrupole couplings lay typically 10% from the measured ones, but small ones can be far off, and in four salts with nearly degenerate d orbitals Fe's Mössbauer splittings were mostly 1.6 to 3 times too large."}, "notes": ["The gradients are for atoms at rest. Vzz is the tensor's principal value of largest size. A coupling is the size of eQVzz/h, for the isotope's tabulated quadrupole moment Q (Stone, IAEA, INDC(NDS)-0833, 2021). A site's number counts its element's sites in the structure's order.", "The gradients are those of the magnetic state, whose order, uneven filling of the orbitals or slight distortion can give a site a gradient or an asymmetry that the structure's symmetry forbids. Where it makes a site's atoms differ, the largest is given. An NQR line leaves out the hyperfine field of that order, which would split it.", "The remaining notes are on the crystal's structure and ground state.", "r²SCAN puts the magnetic metals Cr, Fe and Co too low in energy beside many of their compounds, so one that has been made can seem unstable, most of all where that element is among its competing phases.", "r²SCAN can give a metal moments that are too large, or that the real one lacks, and can choose the wrong order."], "caution": "Some of these results are doubtful; see the notes after them.", "structure": {"cell": {"a": 2.809, "b": 11.294, "c": 5.693}, "sites": [["Fe", "2a", 0, 0, 0], ["Fe", "4e", 0.5, 0.1253, 0.2621], ["Co", "2a", 0, 0, 0.508], ["Co", "4d", 0, 0.2512, 0.5077], ["Co", "4e", 0.5, 0.126, 0.7585]], "relaxed_in": "r²SCAN", "starting_structure": "a calculated one from the Alexandria database"}, "values": {"sites": {"Fe1": {"Vzz_1e21_V_per_m2": 0.24, "asymmetry": 0.19}, "Fe2": {"Vzz_1e21_V_per_m2": 0.7, "asymmetry": 0.21}, "Co1": {"Vzz_1e21_V_per_m2": 0.21, "asymmetry": 0.51, "Vzz_axis": "along b", "isotope": "59Co", "quadrupole_coupling_size_MHz": 2.17, "highest_NQR_line_MHz": 0.453}, "Co2": {"Vzz_1e21_V_per_m2": 1.96, "asymmetry": 1.0, "isotope": "59Co", "quadrupole_coupling_size_MHz": 19.9, "highest_NQR_line_MHz": 3.82}, "Co3": {"Vzz_1e21_V_per_m2": -1.47, "asymmetry": 0.63, "Vzz_axis": "at 36° to its shortest bond (to Fe)", "isotope": "59Co", "quadrupole_coupling_size_MHz": 14.9, "highest_NQR_line_MHz": 3.06}}}, "ground_state": {"method": "r²SCAN", "program": "dft", "energy_above_hull_meV_per_atom": 56, "magnetic_order": "ferromagnetic"}, "notes_on_the_results": {"notes": ["By Löwdin's projections, Co1's d orbitals hold 7.74 electrons, and dxy + dx²−y² − (dxz + dyz)/2 − dz² is 0.00, with z along the axis of Vzz; Co2's d orbitals hold 7.74 electrons, and dxy + dx²−y² − (dxz + dyz)/2 − dz² is +0.07, with z along the axis of Vzz; Co3's d orbitals hold 7.72 electrons, and dxy + dx²−y² − (dxz + dyz)/2 − dz² is −0.04, with z along the axis of Vzz. These counts move charge from anions to cations, so they compare only between sites with like neighbours, and to about 0.03 electron. A positive imbalance makes Vzz more positive, but uneven p orbitals, which aren't counted, often outweigh it.", "At Fe1 and Fe2, a coarser mesh of k-points may change the gradient by up to a quarter, or by 0.04 × 10²¹ V/m² where it is small.", "Where the asymmetry is near 1, Vzz's sign and axis say little.", "The remaining notes are on the crystal's structure and ground state.", "Another structure of this formula, one from Alexandria in space group Cmmm, lies 42 meV per atom below the crystal."]}, "run_times": {"this_property": ["r²SCAN single point with electric field gradients, 2 runs (8 atoms, spin-polarised): 60 s (2,048 k-points) and 2.7 min (4,200 k-points) on 16 vCPUs (AMD EPYC).", "r²SCAN single point (8 atoms, 936 k-points, spin-polarised): 1.7 min on 16 vCPUs (Intel Xeon).", "Together these used 86 vCPU-minutes."]}}